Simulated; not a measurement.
{"series": "CCCC(CF2)O* → CCCC(CF)O* + F*, on the clean faces of conductors", "what_changes": "the face", "about": "These values are gathered from the members' own records, and the series may have further members that aren't given here. A pair of members is compared in the methods that have both. The methods disagree on it if two put it in opposite orders, each by more than any stated margin, and it's otherwise too close to tell if one is within that margin. Signs are counted likewise. A percentage is null where the mean size is within the margin. Agreement between methods doesn't show that they're right.", "quantities": [{"quantity": "the reaction's energy, in eV", "methods_and_checks": ["Plane-wave PAW DFT. rev-vdW-DF2 made the structures and vibrations, from starts that learned potentials proposed, and r²SCAN+rVV10, optB88-vdW and RPBE are single points on those structures. optB88-vdW is close kin to rev-vdW-DF2, so their agreement shows little, and RPBE has no dispersion, so it binds large fragments too weakly. A star marks what is adsorbed. Each fragment is alone in its cell on a clean face, where a film that grows is crowded and rough. Energies are electronic, with no zero-point energy unless they say so. Against 9 binding energies of H, O and small molecules on Ru, Rh and Ir, derived from measurements, the mean absolute error was 0.33 eV (29% of the mean size) in rev-vdW-DF2, 0.49 (43%) in r²SCAN+rVV10, 0.33 (29%) in optB88-vdW and 0.29 (25%) in RPBE. In rev-vdW-DF2, all of them were too strong. RPBE's error is mostly that of NH₃ and two alkanes, which it binds too weakly or not at all. In rev-vdW-DF2, 7 differences between them of over 0.2 eV (0.61 on average) were 25% off, and 100% had the right sign. So rev-vdW-DF2 missed our pass mark (0.2 eV and 25%, with differences under 50% off and 85% right in sign). Trends between faces are barely tested. No measured case had a halogen, a precursor or a large ligand, or was on Mo or a compound."], "members": [{"member": "η₂-CuAl(001)", "note": "CCCC(CF)O* moves an atom of the slab by 1.28 Å, so it doesn't simply lie on the face as that was cut.", "rev-vdW-DF2": -1.6, "r²SCAN+rVV10": -1.32, "optB88-vdW": -1.86, "RPBE": -1.53}, {"member": "θ-CuAl₂(001)", "note": "CCCC(CF)O* moves an atom of the slab by 1.03 Å, so it doesn't simply lie on the face as that was cut.", "rev-vdW-DF2": -1.52, "r²SCAN+rVV10": -1.83, "optB88-vdW": -1.71, "RPBE": -1.46}, {"member": "θ-CuAl₂(101)", "note": "CCCC(CF2)O* moves an atom of the slab by 0.94 Å, so it doesn't simply lie on the face as that was cut. CCCC(CF)O* moves an atom of the slab by 1.33 Å, so it doesn't simply lie on the face as that was cut.", "rev-vdW-DF2": -1.56, "r²SCAN+rVV10": -1.51, "optB88-vdW": -1.78, "RPBE": -0.99}], "agreement": {"margin": 0.05, "all methods but RPBE": {"on_each_member's_sign": {"agree": 3, "disagree": 0}, "on_each_pair's_order": {"agree": 0, "disagree": 3}}, "all methods": {"on_each_member's_sign": {"agree": 3, "disagree": 0}, "on_each_pair's_order": {"agree": 0, "disagree": 3}}, "r²SCAN+rVV10 against rev-vdW-DF2": {"on_each_member's_sign": {"agree": 3, "disagree": 0}, "on_each_pair's_order": {"agree": 0, "disagree": 1, "too_close_to_tell": 2}, "mean_difference": 0.00667, "mean_absolute_difference_as_percent_of_the_mean_size": 13.7, "mean_absolute_difference_in_changes_between_members_as_percent_of_their_mean_size": 737.5}, "optB88-vdW against rev-vdW-DF2": {"on_each_member's_sign": {"agree": 3, "disagree": 0}, "on_each_pair's_order": {"agree": 1, "disagree": 0, "too_close_to_tell": 2}, "mean_difference": -0.223, "mean_absolute_difference_as_percent_of_the_mean_size": 14.3, "mean_absolute_difference_in_changes_between_members_as_percent_of_their_mean_size": 87.5}, "RPBE against rev-vdW-DF2": {"on_each_member's_sign": {"agree": 3, "disagree": 0}, "on_each_pair's_order": {"agree": 1, "disagree": 0, "too_close_to_tell": 2}, "mean_difference": 0.233, "mean_absolute_difference_as_percent_of_the_mean_size": 15.0, "mean_absolute_difference_in_changes_between_members_as_percent_of_their_mean_size": 637.5}}}, {"quantity": "the barrier, as the rise from the reactants to the highest of them, the top and the products, in eV", "methods_and_checks": ["Plane-wave PAW DFT. rev-vdW-DF2 made the structures and vibrations, from starts that learned potentials proposed, and r²SCAN+rVV10, optB88-vdW and RPBE are single points on those structures. optB88-vdW is close kin to rev-vdW-DF2, so their agreement shows little, and RPBE has no dispersion, so it binds large fragments too weakly. A star marks what is adsorbed. Each fragment is alone in its cell on a clean face, where a film that grows is crowded and rough. Energies are electronic, with no zero-point energy unless they say so. Against 15 barriers of small molecules on Ru, Rh, Ir and NiAl, derived from measurements (three are those of functionals that match molecular beams, one of them RPBE), the mean absolute error was 0.41 eV (46% of the mean size) in rev-vdW-DF2, 0.50 (55%) in r²SCAN+rVV10, 0.35 (39%) in optB88-vdW and 0.16 (18%) in RPBE. On average rev-vdW-DF2 put the 7 from the gas 0.56 eV (77%) too low, the 5 splittings on the surface 0.29 eV (31%) too low and the 3 recombinations 0.28 eV (22%) too high. In rev-vdW-DF2, 29 differences between them of over 0.2 eV (0.87 on average) were 58% off, and 86% had the right sign. So rev-vdW-DF2 missed our pass mark (0.2 eV and 25%, with differences under 50% off and 85% right in sign). RPBE met it. Trends between faces are barely tested. No measured case had a halogen, a precursor or a large ligand, or was on Mo or a silicide."], "members": [{"member": "η₂-CuAl(001)", "note": "The saddle's mode hardly changes the reacting C–F distance, so it's mainly another motion, such as a turn, a slide or an approach to the slab. CCCC(CF)O* moves an atom of the slab by 1.28 Å, so it doesn't simply lie on the face as that was cut. On a rigid slab the saddle has no imaginary mode, so its lowest one is left out of the rates.", "rev-vdW-DF2": 0.23, "r²SCAN+rVV10": 0.34, "optB88-vdW": 0.23, "RPBE": 0.31}, {"member": "θ-CuAl₂(001)", "note": "CCCC(CF)O* moves an atom of the slab by 1.03 Å, so it doesn't simply lie on the face as that was cut.", "rev-vdW-DF2": 0.41, "r²SCAN+rVV10": 0.4, "optB88-vdW": 0.36, "RPBE": 0.55}, {"member": "θ-CuAl₂(101)", "note": "CCCC(CF2)O* moves an atom of the slab by 0.94 Å, so it doesn't simply lie on the face as that was cut. CCCC(CF)O* moves an atom of the slab by 1.33 Å, so it doesn't simply lie on the face as that was cut.", "rev-vdW-DF2": 0.25, "r²SCAN+rVV10": 0.3, "optB88-vdW": 0.17, "RPBE": 0.68}], "agreement": {"margin": 0.05, "all methods but RPBE": {"on_each_member's_sign": {"agree": 3, "disagree": 0}, "on_each_pair's_order": {"agree": 2, "disagree": 0, "too_close_to_tell": 1}}, "all methods": {"on_each_member's_sign": {"agree": 3, "disagree": 0}, "on_each_pair's_order": {"agree": 1, "disagree": 2}}, "r²SCAN+rVV10 against rev-vdW-DF2": {"on_each_member's_sign": {"agree": 3, "disagree": 0}, "on_each_pair's_order": {"agree": 2, "disagree": 0, "too_close_to_tell": 1}, "mean_difference": 0.05, "mean_absolute_difference_as_percent_of_the_mean_size": 19.1, "mean_absolute_difference_in_changes_between_members_as_percent_of_their_mean_size": 66.7}, "optB88-vdW against rev-vdW-DF2": {"on_each_member's_sign": {"agree": 3, "disagree": 0}, "on_each_pair's_order": {"agree": 2, "disagree": 0, "too_close_to_tell": 1}, "mean_difference": -0.0433, "mean_absolute_difference_as_percent_of_the_mean_size": 14.6, "mean_absolute_difference_in_changes_between_members_as_percent_of_their_mean_size": 44.4}, "RPBE against rev-vdW-DF2": {"on_each_member's_sign": {"agree": 3, "disagree": 0}, "on_each_pair's_order": {"agree": 1, "disagree": 1, "too_close_to_tell": 1}, "mean_difference": 0.217, "mean_absolute_difference_as_percent_of_the_mean_size": 73.0, "mean_absolute_difference_in_changes_between_members_as_percent_of_their_mean_size": 194.4}}}]}